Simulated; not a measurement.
{"formula": "Na2Ba3Pd", "space_group": "Cmmm", "property": "orbital make-up of the electronic states", "method": {"name": "r²SCAN, with Löwdin's projections of the states", "program": "our DFT code", "known_error": "In our tests on 61 crystals, our DFT code and VASP agreed within 0.05 eV on a centre and 1 point on a share nine times in ten, but another choice of orbitals often changes a share by 10 to 60% of itself, and typically moves a centre by 0.1 eV, or by 0.3 for an early metal's d and 0.7 for a metal's p."}, "notes": ["Our DFT code projects the states on free atoms' orbitals, made orthogonal by Löwdin's method, and our own script averages over energy, so counts and shares are approximate.", "A shell's centre is the mean energy of the middle 80% of its filled states, over all its element's atoms, and its marks are the means around their 10% and 90% points. Its count includes its share of the bonds, so a formally empty shell has one too.", "Energies are from the Fermi level, and states are counted down to −12 eV, or −17 for Ba 5p. A shell may have gaps between its marks, so its centre is a mean and needn't be a level. Weight in a distant band can pull a mark far out, and the centre too.", "Densities of states are of both spins, and are converged to about 5%, except beside narrow peaks and in dips. Those at the Fermi level are averaged over about 0.1 eV, so beside a steep edge they take in its tail.", "The rest of the states lies in shells that aren't named, such as most elements' outer s, or in no orbital, as between the atoms. Most metals' empty p shells aren't projected on, so their neighbours' counts and shares take in part of that weight.", "The empty d shell of Ba is projected on for the shares, and not for the counts.", "The d shell of Ba is wide enough to take in part of the neighbours' states, so its weight at the Fermi level can be too high.", "These states are calculated without spin–orbit coupling, which would split Ba 5p."], "structure": {"cell": {"a": 6.361, "b": 19.983, "c": 4.515}, "sites": [["Na", "4i", 0, 0.2041, 0], ["Ba", "2a", 0, 0, 0], ["Ba", "4j", 0, 0.3886, 0.5], ["Pd", "2b", 0.5, 0, 0]], "relaxed_in": "r²SCAN", "starting_structure": "a calculated one from the Alexandria database"}, "values": {"filled_shells": {"Ba 5p": {"electrons_per_atom": 6.0, "centre_eV": -14.5, "lower_mark_eV": -14.7, "upper_mark_eV": -14.4}, "Pd 4d": {"electrons_per_atom": 9.7, "centre_eV": -2.96, "lower_mark_eV": -3.1, "upper_mark_eV": -2.8}}, "states_at_the_fermi_level_per_eV_per_atom": 0.62, "mean_states_per_eV_per_atom_in_ranges_from_the_fermi_level": {"−1.5 to 0 eV": 0.58, "−0.3 to 0 eV": 0.68, "0 to 0.3 eV": 0.6, "0 to 1.5 eV": 1.25}, "shares_at_the_fermi_level_percent": {"Ba 5d": 61, "Pd 4d": 1, "the rest": 38}, "states_at_the_fermi_level_per_eV_per_atom_of_its_element": {"Ba 5d": 0.76, "Pd 4d": 0.042}}, "ground_state": {"method": "r²SCAN", "program": "our DFT code", "energy_above_hull_meV_per_atom": 25, "magnetic_order": "none"}, "notes_on_the_results": {"notes": ["Within 1.5 eV of the Fermi level the density of states, per eV and atom and averaged over about 0.1 eV, is highest (2.42) at +1.05 eV. It stays above half of that from +0.73 to +1.38 eV. Within 1.5 eV of the Fermi level it is lowest (0.39) at −1.25 eV."]}, "run_times": {"this_property": ["Our DFT code, r²SCAN single point with density of states, 2 runs (6 atoms, 288 k-points, 1,815-point k-mesh for the density of states): 17 to 42 s each on 16 vCPUs.", "Of these, the runs added for the analysis of the shells (methods run: r²SCAN) used 4.5 vCPU-minutes.", "Of these, the runs added for the analysis of the Fermi level (methods run: r²SCAN) used 11 vCPU-minutes.", "A calculation may also rest on runs that weren't added for it."]}}